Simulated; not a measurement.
{"formula": "Sr2MnPd3Sb4", "space_group": "P-4m2", "property": "Bader charges", "method": {"name": "r²SCAN, with Bader's analysis of the density", "program": "our DFT code", "known_error": "In our tests on over 100 crystals, our DFT code's and VASP's mean charges of an element differed by 0.01 e in the median, and by about 0.3 e at most, in perchlorates, where our DFT code's match a calculation with all the electrons."}, "notes": ["Sites are numbered by element in the order of the structure's list, and are given only where an element's atoms differ by 0.05 e or more.", "A Bader charge is not an oxidation state: in a salt it's usually smaller, and in an alloy it also counts how the atoms share the space.", "Our own script averages the atoms' charges, and gives any maximum of the density on a bond between two like atoms of a non-metal or metalloid to those atoms.", "Electrons between the atoms, as in an electride, count as an atom's unless the density has a maximum there.", "The values leave out spin–orbit coupling.", "The remaining notes are on the crystal's structure and ground state.", "r²SCAN can give a metal moments that are too large, or that the real one lacks, and can choose the wrong order."], "caution": "The crystal's structure or ground state is in some doubt; see the notes after the results.", "structure": {"cell": {"a": 4.619, "c": 11.14}, "sites": [["Sr", "2g", 0, 0.5, 0.2496], ["Mn", "1a", 0, 0, 0], ["Pd", "1b", 0.5, 0.5, 0], ["Pd", "2g", 0, 0.5, 0.6265], ["Sb", "1c", 0.5, 0.5, 0.5], ["Sb", "1d", 0, 0, 0.5], ["Sb", "2g", 0, 0.5, 0.8669]], "relaxed_in": "r²SCAN", "starting_structure": "a calculated one from the Alexandria database"}, "values": {"mean_charges_e": {"Sr": 1.44, "Mn": 0.64, "Pd": -0.71, "Sb": -0.35}, "charges_of_unlike_sites_e": {"Pd1": -0.64, "Pd2": -0.75, "Sb1": 0.01, "Sb2": 0.0, "Sb3": -0.7}, "mean_basin_volumes_Å3": {"Sr": 19.8, "Mn": 16.0, "Pd": 23.1, "Sb": 28.2}}, "ground_state": {"method": "r²SCAN", "program": "our DFT code", "energy_above_hull_meV_per_atom": 4, "magnetic_order": "antiferromagnetic", "kind_of_order_is_decided_in_this_method": false}, "notes_on_the_results": {"notes": ["The remaining notes are on the crystal's structure and ground state.", "The magnetic order is undecided, since the lowest states are too close to rank with confidence."]}, "run_times": {"this_property": ["Our DFT code, r²SCAN single point with Bader charges (20 atoms, 256 k-points, spin-polarised): 91 s on 16 vCPUs (AMD EPYC)."]}}